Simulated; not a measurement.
{"what": "The passage of one HF molecule from the gas through graphene with a 16-atom hole (four rings, fused as in pyrene) whose 10 rim atoms each carry one F.", "series": ["Gases through graphene with a 16-atom hole (four rings, fused as in pyrene) whose 10 rim atoms each carry one F (the gas changes)", "HF through openings in graphene (the opening changes)"], "method": "Plane-wave PAW DFT in VASP 6.6.1, with Gaussian smearing of 0.05 eV, and a correction of the energy for the cell's dipole. Structures, and every value that names no other method, are from r²SCAN+rVV10 on a shifted 2×2 k-mesh, at its own lattice constant. Structures, paths and vibrations are on quicker settings (450 eV, coarser grids and softer datasets), and the values under energies are single points at 500 eV. At each minimum and top the next lower total moment was tried too. So was the next higher, if the free guest and the empty sheet have that much, if moments were opposed, or if the gap for turning a spin was under 1.2 eV. Where a low-lying state had two or more unpaired electrons on separate atoms, one start with those opposed was tried as well. The values of rev-vdW-DF2, RPBE+D3(0) are single points at those structures, from r²SCAN+rVV10's lowest spin state and any of another total within 0.4 eV, and not their own minima or saddles. D3 is added by the library dftd3, with no three-body term. Each value under energies includes the change that r²SCAN+rVV10 gave on a shifted 4×4 k-mesh. The periodic cell is neutral, with one guest, and the sheet free-standing, with no substrate or field. Spin is collinear, with no spin–orbit coupling. Energies are static, with no zero-point or thermal terms, except where they say so.", "search": "The learned potential PET-MAD-S 1.6 proposed the structures. It relaxed the gas from 36 random places and turns within the sheet, each at a fixed height and within 3.1 Å of the defect's middle, and from ten above it. From 1 of the lowest of those in which the gas and the sheet stayed whole, it pulled the gas out to both sides, which gave 1 whole way through. r²SCAN+rVV10 followed the lowest from end to end, by our own optimiser: each image was relaxed across the path, with a spring to its proposed place, and the saddles of any highest humps were then converged with no spring. A saddle's order was tested only in the gas's own vibrations. Minima were relaxed in r²SCAN+rVV10 with every atom free and the cell fixed. No way was tried on which the gas comes out in pieces or changes atoms with the sheet, and reactions weren't searched for, so a lower route or minimum may exist.", "lab_check": "This kind missed four of its five marks against measurements, in r²SCAN+rVV10, one of them only for want of two rates. The barriers out of bilayer silica's cage for Ar, Kr and Xe are 1% under, 11% over and 22% over those that we infer from release temperatures on Ru (Zhong et al., Adv. Funct. Mater. 29, 1806583), so their rise from Ar to Xe is 57% too steep. Ten wells on graphene are 19% deeper in all than values scaled from graphite's, and neon's twice as deep. Three wells' heights are within 4%. Of twelve measured limits on rates through perfect sheets, ten are met, and for two we have no rate. We found no measured barrier for a known vacancy, boundary or hole, so those are unchecked.", "known_errors": "The search can miss a lower path or minimum. Eight random cases were searched again, harder and from another seed: seven gave the same within 2 meV, and one a top 16% higher. In cells 1.8 times as large, three cases on graphene and h-BN had tops and wells within 7%. The other functionals are at the main one's lattice constant, so part of their spread is strain. In graphene and h-BN, RPBE gains about 0.8 eV for each Å by which the sheet's bonds lengthen in all, which can be most of a low barrier, and rev-vdW-DF2 a third of that. On the chalcogenides that turns the relaxations' noise into up to 0.01 eV, or all of helium's well. ", "definitions": "Energies count from the free, relaxed gas and the empty sheet, unless they say otherwise. The path runs from above the sheet to below it. A height is that of the gas's centre of mass over the sheet's middle plane, as that lies about the opening. A well is a minimum in which the gas is whole, and none of its atoms lies within 1.2 times their covalent radii's sum of one of the sheet's. A minimum that fails that test counts as bonded, but for a noble gas's. The energy that is simply called the well's is that of the lowest before the path's first hump, or where the faces are alike, of any deeper one after its last, whose mirror image would come first. One within the opening is any between the first and last humps, and can lie outside the sheet. The contacts are the shortest, and the tightest for the atoms' covalent radii, and needn't be whole shells. An element's widening is the mean move, away from the gas and within the sheet's plane, of its atom that is nearest to the gas and any up to 0.3 Å further. A tilt is the angle of the line from its F to its H from the upward normal.", "empty_sheet": {"cell": "C112F10", "lattice_constant_A": 2.456, "faces_are_alike": true, "widest_straight_channel_radius_to_the_nuclei_A": 2.82, "buckling_A": 1.07, "cell_moment_muB": {"HSE06+D3(BJ)": 0.95, "rev-vdW-DF2": 0.0, "RPBE+D3(0)": 0.02}, "about_the_moments": "On so coarse a k-mesh a hybrid can give a sheet with little or no gap a false moment.", "about": "This is the lowest form that was found from starts near the plain cut. One whose atoms have hopped to other sites could be lower.", "largest_move_as_the_opening_relaxed_A": 1.67}, "free_gas": {"bonds_A": ["F–H 0.928"], "moment_muB": 0}, "outcome": "In r²SCAN+rVV10 the path's images show no hump of over 0.02 eV, so no saddle was climbed.", "well": {"height_A": -0.28, "from_the_axis_A": 0.62, "tilt_degrees": 65, "own_bonds_A": ["F–H 0.934"], "closest_contacts_A": ["H to F 1.92"], "bader_charge_e": -0.01, "largest_move_of_a_sheet_atom_A": 0.06, "cell_moment_muB": {"r²SCAN+rVV10": 0.01, "rev-vdW-DF2": 0.0, "RPBE+D3(0)": 0.0}}, "path": {"about": "In r²SCAN+rVV10 on the quicker settings and the coarser mesh, with the smearing's entropy. Here energies count from the first image, in which the gas is already near the sheet, at about -0.07 eV from the free gas. The images include the saddles that were climbed. The others are only roughly relaxed, on springs, and can lie a few per cent over those. Of two humps that mirror each other only one was climbed.", "images_height_A": [4.55, 4.01, 3.47, 2.89, 2.53, 2.29, 2.01, 1.72, 1.49, 1.29, 0.98, 0.58, 0.06, -0.41, -0.97, -1.49, -2.02, -2.51, -2.95, -3.45, -4.01, -4.56], "images_eV": [0.0, -0.04, -0.11, -0.18, -0.19, -0.19, -0.2, -0.2, -0.18, -0.17, -0.16, -0.17, -0.16, -0.16, -0.15, -0.15, -0.16, -0.16, -0.15, -0.12, -0.06, -0.02], "images_tilt_degrees": [128, 131, 132, 131, 122, 116, 112, 114, 124, 122, 119, 123, 107, 93, 82, 70, 55, 40, 36, 25, 24, 25], "images_cell_moment_muB": [0.3, 0.2, 0.4, 0.2, 0.2, 0.2, 0.2, 0.2, 0.2, 0.2, 0.2, 0.2, 0.2, 0.2, 0.2, 0.2, 0.5, 0.2, 0.3, 0.2, 0.2, 0.2]}, "structures": {"about": "Cartesian positions in Å, from r²SCAN+rVV10, of the guest and then of 30 of the sheet's atoms about its way.", "cell": [[19.648, 0.0, 0.0], [-9.824, 17.016, 0.0], [0.0, 0.0, 14.0]], "empty": ["C -3.05 4.62 0.23", "C -1.84 4.01 0.53", "C 1.84 -4.02 -0.53", "C -0.60 4.66 0.37", "C 0.64 4.01 0.43", "C 4.38 -2.53 0.04", "C 4.40 0.42 -0.53", "C 3.15 2.56 -0.45", "C 4.34 1.81 -0.38", "C 1.83 4.61 0.08", "C 3.08 3.89 -0.09", "C -5.53 0.34 0.24", "C -4.40 -0.41 0.53", "C -3.08 -3.89 0.08", "C -1.83 -4.61 -0.08", "C -4.34 -1.81 0.37", "C -3.15 -2.56 0.44", "C -4.38 2.53 -0.05", "C -0.64 -4.01 -0.44", "C 0.60 -4.66 -0.37", "F -0.66 -2.74 -0.89", "F -2.04 -1.94 0.89", "F -3.31 0.21 1.01", "F -3.34 1.93 -0.65", "F -1.84 2.76 1.00", "F 0.66 2.74 0.88", "F 2.05 1.94 -0.90", "F 3.31 -0.21 -1.01", "F 3.34 -1.93 0.64", "F 1.84 -2.76 -1.01"], "well": ["F -0.47 0.38 -0.29", "H -0.18 1.17 0.10", "C -3.06 4.62 0.23", "C -1.84 4.02 0.52", "C 1.84 -4.01 -0.51", "C -0.60 4.66 0.35", "C 0.64 4.01 0.41", "C 4.38 -2.53 0.04", "C 4.40 0.41 -0.55", "C 3.15 2.56 -0.46", "C 4.34 1.81 -0.39", "C 1.83 4.61 0.06", "C 3.08 3.89 -0.10", "C -5.53 0.33 0.25", "C -4.40 -0.41 0.55", "C -3.08 -3.89 0.11", "C -1.83 -4.61 -0.05", "C -4.34 -1.81 0.40", "C -3.15 -2.56 0.48", "C -4.38 2.53 -0.04", "C -0.64 -4.00 -0.40", "C 0.60 -4.66 -0.35", "F -0.66 -2.73 -0.83", "F -2.06 -1.95 0.95", "F -3.32 0.21 1.04", "F -3.34 1.92 -0.63", "F -1.83 2.76 1.00", "F 0.66 2.73 0.86", "F 2.05 1.94 -0.91", "F 3.31 -0.21 -1.02", "F 3.34 -1.92 0.65", "F 1.83 -2.76 -0.99"]}, "run_times": ["r²SCAN+rVV10 relaxations of the perfect sheet's unit in VASP, at eight lattice constants (2 atoms): 292 s on 8 vCPUs (AMD EPYC).", "starting structures, relaxed by the learned potential PET-MAD-S 1.6, 2 runs (122 atoms): 149 to 703 s each on 4 vCPUs (AMD EPYC).", "r²SCAN+rVV10 relaxation in VASP, with any trials of other spin states, 10 runs (122 to 124 atoms): 3,727 to 35,845 s each on 16 vCPUs (AMD EPYC, Intel Xeon).", "r²SCAN+rVV10 relaxation in VASP, with any trials of other spin states (2 atoms): 159 s on 8 vCPUs (Intel Xeon).", "a search for resting places and paths, by the learned potential PET-MAD-S 1.6 (124 atoms): 623 s on 8 vCPUs (Intel Xeon).", "r²SCAN+rVV10 relaxation of one image across its path, in VASP, 22 runs (124 atoms): 1,725 to 6,016 s each on 16 vCPUs (AMD EPYC, Intel Xeon).", "single points in VASP, with any trials of other spin states, by r²SCAN+rVV10, rev-vdW-DF2, RPBE+D3(0), 2 runs (122 to 124 atoms): 24,235 to 39,121 s each on 16 vCPUs (AMD EPYC, Intel Xeon).", "a hybrid's single point in VASP, with no result as it passed its time limit: 54,004 s on 32 vCPUs (AMD EPYC).", "a hybrid's single point in VASP, with no result as it passed its time limit: 54,004 s on 60 vCPUs (AMD EPYC).", "the guest's vibrations by finite differences, in r²SCAN+rVV10, in VASP (2 atoms): 469 s on 8 vCPUs (AMD EPYC).", "single points in VASP, with any trials of other spin states, by r²SCAN+rVV10, rev-vdW-DF2, RPBE+D3(0) (2 atoms): 287 s on 8 vCPUs (AMD EPYC).", "single points in VASP, with any trials of other spin states, by r²SCAN+rVV10, HSE06+D3(BJ) (2 atoms): 191 s on 8 vCPUs (AMD EPYC).", "single points in VASP, with any trials of other spin states, by r²SCAN+rVV10, HSE06+D3(BJ) (122 atoms): 32,765 s on 32 vCPUs (AMD EPYC).", "single points in VASP, with any trials of other spin states, by r²SCAN+rVV10 (2 atoms): 62 s on 8 vCPUs (AMD EPYC)."]}